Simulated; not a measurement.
{"property": "migration barrier, by several methods", "host": "CdTe", "host_structure": "zinc-blende", "defect": "interstitial As", "charge": -1, "unpaired_electrons": 0, "definition": "The highest point of the lowest path that was found on which the guest can travel without end in at least one direction, counted from the defect's lowest form (a form is a relaxed local minimum), at a fixed charge and spin. As for diffusion in equilibrium, the path needn't pass through that form, though a guest that starts there has to get out of it first. The guest may take a host atom's site while that atom stays beside it (within 3.3 Å for the lowest form, unless the path has a lower one, and about 4.7 Å on the way, or 0.3 Å more in the larger cell). It leaves out the energy to form the defect, and any trapping at others. That path is r²SCAN's, for travel in all three dimensions. A rough first look in r²SCAN tried the charges +3, +1, 0 and −1. This one was taken as the lowest of those over part of the gap. It needn't be the stable one at a given Fermi level.", "in_every_method": "The structures are r²SCAN's, in fixed supercells on the host's r²SCAN lattice, and the other methods' values are at those. A method shares the doubts of those that it builds on. There is no zero-point, thermal or spin–orbit term, and the two functionals have no added dispersion term. The values are for supercells with no spin polarisation, and a state with opposite moments on two parts of the defect can be lower. A charged cell has a uniform background, and no correction, which would nearly cancel in a barrier.", "check_against_measurements": "Only the two functionals were set against measurements of anything like this defect. The search can miss a lower form or path, which no later method would mend, and a measured barrier can include trapping or be along a harder direction.", "methods": [{"method": "r²SCAN", "program": "dft", "how": "Plane-wave PAW DFT, on the host's r²SCAN lattice, with the supercell fixed and all atoms free. Forms were relaxed from many starts and joined by climbing-image elastic bands, in r²SCAN at 420 eV, in 64 sites with 2×2×2 k-points. The search then went on from its low forms and hops in 128 sites with one mean-value k-point. In all it took 89 relaxations and 70 bands in r²SCAN. r²SCAN's barrier is from single points on the deciding structures, at 520 eV with 2×2×2 k-points. Those runs were made earlier, and aren't among the times below.", "known_error": "It missed 10 loosely measured barriers of interstitials, most in nitrides, by 0.43 eV on average (at worst 1.15 too low).", "barrier_eV": 0.53}, {"method": "HSE06", "program": "dft", "how": "r²SCAN's value, plus the change from r²SCAN to HSE06 in self-consistent single points, in 64 sites at 520 eV with 2×2×2 k-points.", "known_error": "With its own structures it did about as well as r²SCAN on those.", "barrier_eV": 0.59}, {"method": "RPA+ on r²SCAN's orbitals", "program": "dft", "how": "r²SCAN's value, plus the change from r²SCAN to exact exchange with random-phase correlation and a local short-range correction, evaluated once on r²SCAN's orbitals. That is for the whole cell of 64 sites at 500 eV, without the cores' correlation, at the one k-point (½, ½, 0).", "known_error": "It wasn't checked on this sort of defect, and was no nearer than r²SCAN to other guests' measured barriers. Another k-point moved its change by up to 0.24 eV in a test with a small gap, and by 0.03 or less in four others.", "barrier_eV": 0.55, "each_run_with_its_scf": ["68.1 minutes on 32 vCPUs, with 42 GiB", "58.2 minutes on 32 vCPUs, with 43 GiB"]}, {"method": "RPA+ on HSE06's orbitals", "program": "dft", "how": "HSE06's value, plus the change from HSE06 to exact exchange with random-phase correlation and a local short-range correction, evaluated once on HSE06's orbitals. That is for the whole cell of 64 sites at 500 eV, without the cores' correlation, at the one k-point (½, ½, 0).", "known_error": "It wasn't checked on this sort of defect, and was no nearer than r²SCAN to other guests' measured barriers. Other k-points moved its change by up to 0.05 eV in five hops in Si and Ge.", "barrier_eV": 0.56, "each_run_with_its_scf": ["121.0 minutes on 60 vCPUs, with 52 GiB", "83.1 minutes on 60 vCPUs, with 52 GiB"]}, {"method": "CCSD(T) embedded in RPA+", "program": "dft", "how": "The value in RPA+ on HSE06's orbitals, plus the change when coupled cluster with singles, doubles and perturbative triples replaces it for a region around the defect, in the same cell and at the same k-point. It keeps about 8 to 11 virtual natural orbitals for each occupied one, with an MP2 correction for more. The rest of the crystal stays in RPA+.", "known_error": "It wasn't checked on this sort of defect, and was no nearer than r²SCAN to other guests' measured barriers. A larger region or more virtual orbitals moved it by up to 0.03 eV in five simple closed-shell hops.", "why_null": "It wasn't run, since a region of whole shells, with all the nearest neighbours of the atoms that change, would have over about 48 occupied orbitals, the limit that was set for these machines' memory.", "barrier_eV": null}], "structures": {"about": "r²SCAN's places in the smaller cell, in Å, of the atoms near the change, at the minimum and then at the saddle, where like atoms are paired by nearness. The saddle needn't lie beside the minimum, so the arrows needn't show a single hop, and an atom's periodic image may be nearer to the guest than the place that is shown.", "unit_cell_ang": [[6.557, 0.0, 0.0], [0.0, 6.557, 0.0], [0.0, 0.0, 6.557]], "supercell_ang": [[0.0, 0.0, 13.115], [13.115, 0.0, 0.0], [0.0, 13.115, 0.0]], "atoms": ["As 0.00 0.00 0.00 → 0.21 0.63 -0.03", "Cd 2.24 4.24 -2.30 → 1.63 3.33 -1.60", "Cd 2.25 0.87 0.88 → 2.49 0.84 1.11", "Te 0.27 -1.83 -1.85 → 0.27 -1.41 -1.77", "Cd -1.09 -2.13 1.10 → -0.80 -1.85 0.89", "Cd -1.11 1.09 -2.13 → -1.27 1.11 -2.40", "Te 3.89 2.58 -0.68 → 4.08 2.52 -0.55", "Te 0.58 2.58 -3.89 → 0.53 2.55 -4.06", "Te 0.60 5.89 -0.66 → 0.55 5.78 -0.63", "Te 3.92 5.84 -3.96 → 3.69 5.64 -3.75"]}, "run_times": ["r²SCAN single point, in the DFT code, 2 runs (65 atoms): 105 s each on 16 vCPUs (Intel Xeon).", "HSE06 single point, in the DFT code, 2 runs (65 atoms): 387 to 449 s each on 16 vCPUs (AMD EPYC, Intel Xeon).", "RPA+ single point on r²SCAN's orbitals, in the DFT code, 2 runs (65 atoms): 3,497 to 4,088 s each on 32 vCPUs (AMD EPYC).", "RPA+ single point on HSE06's orbitals, in the DFT code, 2 runs (65 atoms): 4,985 to 7,264 s each on 60 vCPUs (Intel Xeon)."]}